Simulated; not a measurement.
{"formula": "Mg2Zr2GaAl", "space_group": "P-6m2", "property": "electric field gradients and quadrupole couplings", "method": {"name": "r²SCAN", "program": "dft", "known_error": "In our tests on 74 crystals, 83 quadrupole couplings of various elements lay typically 10% from the measured ones, and within 25% four times in five, though small ones can be far off."}, "notes": ["The gradients are for atoms at rest. Vzz is the tensor's principal value of largest size. A coupling is the size of eQVzz/h, for the isotope's tabulated quadrupole moment Q (Stone, IAEA, INDC(NDS)-0833, 2021). A site's number counts its element's sites in the structure's order."], "caution": "Some of these results are doubtful; see the notes after them.", "structure": {"cell": {"a": 4.599, "c": 6.374}, "sites": [["Mg", "1a", 0, 0, 0], ["Mg", "1d", "1/3", "2/3", 0.5], ["Zr", "2i", "2/3", "1/3", 0.2452], ["Ga", "1b", 0, 0, 0.5], ["Al", "1c", "1/3", "2/3", 0]], "relaxed_in": "r²SCAN", "starting_structure": "a calculated one from the Open Quantum Materials Database"}, "values": {"sites": {"Mg1": {"Vzz_1e21_V_per_m2": 2.04, "asymmetry": 0.0, "isotope": "25Mg", "quadrupole_coupling_size_MHz": 9.8, "highest_NQR_line_MHz": 2.94}, "Mg2": {"Vzz_1e21_V_per_m2": 0.86, "asymmetry": 0.0, "isotope": "25Mg", "quadrupole_coupling_size_MHz": 4.14, "highest_NQR_line_MHz": 1.24}, "Zr": {"Vzz_1e21_V_per_m2": -13.4, "asymmetry": 0.0, "isotope": "91Zr", "quadrupole_coupling_size_MHz": 57.0, "highest_NQR_line_MHz": 17.1}, "Ga": {"Vzz_1e21_V_per_m2": 2.95, "asymmetry": 0.0, "isotope": "69Ga", "quadrupole_coupling_size_MHz": 12.2, "highest_NQR_line_MHz": 6.09}, "Al": {"Vzz_1e21_V_per_m2": 1.18, "asymmetry": 0.0, "Vzz_axis": "along c", "isotope": "27Al", "quadrupole_coupling_size_MHz": 4.18, "highest_NQR_line_MHz": 1.25}}}, "ground_state": {"method": "r²SCAN", "program": "dft", "energy_above_hull_meV_per_atom": 110, "magnetic_order": "none"}, "notes_on_the_results": {"notes": ["By Löwdin's projections, Al's p orbital along the axis of Vzz holds 1.02 electrons, and the two across it 1.03 each on average. These counts move charge from anions to cations, so they compare only between sites with like neighbours, and to about 0.03 electron. In our tests an imbalance of under 0.2 electron followed the gradient poorly.", "At Mg1, Mg2, Zr and Ga, a coarser mesh of k-points may change the gradient by up to a quarter, or by 0.04 × 10²¹ V/m² where it is small."]}, "run_times": {"this_property": ["r²SCAN single point with electric field gradients (6 atoms, 4,212 k-points): 9 s on 16 vCPUs (AMD EPYC).", "r²SCAN single point with electric field gradients (6 atoms, 1,960 k-points): 14 s on 4 vCPUs (AMD EPYC).", "r²SCAN single point (6 atoms, 968 k-points): 16 s on 4 vCPUs (AMD EPYC).", "Together these used 4.4 vCPU-minutes."]}}